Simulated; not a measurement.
{"formula": "V3FePt6", "space_group": "P2_1/m", "property": "magnetic ground state among collinear orders", "method": {"name": "r²SCAN", "program": "dft", "known_error": "On metals of V to Ni other than oxides and halides in our tests, it told rightly whether a magnet has a net moment or is an antiferromagnet in 82 of 96, made strong magnets' net moments 14% too large on average, and gave moments to 13 of 22 that have no magnetic order. Its competing phases and elements may have used any of our builds. Put on one zero, their energies agreed within 0.13 meV per atom in nine of ten, but about one magnetic run in fifty ended in another state."}, "notes": ["The moments are spins alone, and a site's is that within a sphere whose radius is about 0.4 of its atom's shortest bond.", "A label such as V1 counts that element's sites, in the structure's order.", "The values with spin–orbit coupling rest on a further run, with no atom moved and the spins started along c. All the others leave it out.", "The polarisation is averaged over about 0.1 eV.", "Moments that are too large can reverse the polarisation's sign, as they do in iron.", "r²SCAN puts the magnetic metals Cr, Fe and Co too low in energy beside many of their compounds, so one that has been made can seem unstable, most of all where that element is among its competing phases.", "In our tests r²SCAN made most magnetic metals' net moments too large, a few by over half. A weak moment can be several times too large, and even a large one may not be real."], "caution": "Some of these results are doubtful; see the notes after them.", "structure": {"cell": {"a": 7.235, "b": 4.446, "c": 9.461, "beta": 108.77}, "sites": [["V", "2e", 0.0925, 0.25, 0.235], ["V", "2e", 0.296, 0.25, 0.0269], ["V", "2e", 0.6905, 0.25, 0.624], ["Fe", "2e", 0.8957, 0.25, 0.434], ["Pt", "2e", 0.0842, 0.25, 0.7239], ["Pt", "2e", 0.2893, 0.25, 0.5289], ["Pt", "2e", 0.4849, 0.25, 0.3291], ["Pt", "2e", 0.5028, 0.25, 0.8388], ["Pt", "2e", 0.7059, 0.25, 0.1367], ["Pt", "2e", 0.9004, 0.25, 0.9306]], "relaxed_in": "r²SCAN", "starting_structure": "a calculated one from the Alexandria database"}, "values": {"magnetic_order": "ferrimagnetic", "kind_of_order_is_decided_in_this_method": true, "net_moment_μB_per_formula_unit": 0.34, "magnetisation_T": 0.028, "site_moments_μB": {"V1": 1.38, "V2": 0.87, "V3": 1.41, "Fe": -3.22, "Pt1": -0.16, "Pt2": -0.17, "Pt3": -0.08, "Pt4": -0.06, "Pt5": -0.1, "Pt6": -0.05}, "spin_polarisation_at_fermi_level_percent": 20, "with_spin_orbit": {"sizes_of_spin_moments_μB": {"V": {"from": 0.82, "to": 1.38}, "Fe": 3.21, "Pt": {"from": 0.05, "to": 0.17}}, "net_spin_moment_μB_per_formula_unit": 0.24}, "without_it_on_the_same_k_points": {"sizes_of_spin_moments_μB": {"V": {"from": 0.89, "to": 1.41}, "Fe": 3.22, "Pt": {"from": 0.05, "to": 0.17}}, "net_spin_moment_μB_per_formula_unit": 0.37}, "list_of_orders": [{"order": "the ground state's order (spins opposed in all of the Fe–V1 pairs at 2.67 Å, all of the Fe–V3 pairs at 2.70 Å, none of the V1–V2 pairs at 2.76 Å and none at 3.82 Å)", "energy_meV_per_magnetic_atom": -68}, {"order": "spins opposed in none of the Fe–V1 pairs at 2.67 Å, all of the Fe–V3 pairs at 2.70 Å, all of the V1–V2 pairs at 2.76 Å and none at 3.82 Å", "energy_meV_per_magnetic_atom": -43}, {"order": "spins opposed in none of the Fe–V1 pairs at 2.67 Å, all of the Fe–V3 pairs at 2.70 Å, all of the V1–V2 pairs at 2.76 Å and all at 3.82 Å", "energy_meV_per_magnetic_atom": -38}, {"order": "parallel spins (0.5 to 1.0 μB on V)", "energy_meV_per_magnetic_atom": 0}]}, "ground_state": {"method": "r²SCAN", "program": "dft", "energy_above_hull_meV_per_atom": 55}, "notes_on_the_results": {"notes": ["By their coarse meshes of k-points, the list's energies can be several meV off.", "Spins are opposed in all of the Fe–V3 pairs at 2.67 Å and in all of the Fe–V1 pairs at 2.70 Å.", "This is the lowest state found from 13 collinear starts. The list's distances and energies, per V or Fe atom, are from rougher runs with fewer k-points, on the structure to which parallel spins first relaxed. With the two compared states relaxed and with the full k-points, this state lies 55 meV per V or Fe atom below the state whose large V and Fe spins are parallel. The list leaves out further states, from −38 up.", "Parallel spins gain 17.8 meV per V or Fe atom when they are relaxed from the opposed order's symmetrised structure and larger moments. That shifts atoms by up to 0.08 Å, and the gain includes any tilts or other moves that come with it. The comparison of the orders is with that state."]}}